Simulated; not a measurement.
{"formula": "Ni14ZnSn", "space_group": "P4/mmm", "property": "Bader charges", "method": {"name": "r²SCAN, with Bader's analysis of the density", "program": "our DFT code", "known_error": "In our tests on over 100 crystals, our DFT code's and VASP's mean charges of an element differed by 0.01 e in the median, and by about 0.3 e at most, in perchlorates, where our DFT code's match a calculation with all the electrons."}, "notes": ["Sites are numbered by element in the order of the structure's list, and are given only where an element's atoms differ by 0.05 e or more.", "A Bader charge is not an oxidation state: in a salt it's usually smaller, and in an alloy it also counts how the atoms share the space.", "Our own script averages the atoms' charges, and gives any maximum of the density on a bond between two like atoms of a non-metal or metalloid to those atoms.", "Electrons between the atoms, as in an electride, count as an atom's unless the density has a maximum there.", "The values leave out spin–orbit coupling.", "The remaining notes are on the crystal's structure and ground state.", "r²SCAN can give a metal moments that are too large, or that the real one lacks, and can choose the wrong order."], "structure": {"cell": {"a": 5.029, "c": 7.09}, "sites": [["Ni", "1a", 0, 0, 0], ["Ni", "1c", 0.5, 0.5, 0], ["Ni", "2e", 0, 0.5, 0.5], ["Ni", "2f", 0, 0.5, 0], ["Ni", "8r", 0.246, 0.246, 0.2375], ["Zn", "1b", 0, 0, 0.5], ["Sn", "1d", 0.5, 0.5, 0.5]], "relaxed_in": "r²SCAN", "starting_structure": "a calculated one from the Alexandria database"}, "values": {"mean_charges_e": {"Ni": -0.06, "Zn": 0.33, "Sn": 0.54}, "charges_of_unlike_sites_e": {"Ni1": 0.02, "Ni2": 0.05, "Ni3": -0.16, "Ni4": -0.01, "Ni5": -0.08}, "mean_basin_volumes_Å3": {"Ni": 11.0, "Zn": 10.8, "Sn": 14.3}}, "ground_state": {"method": "r²SCAN", "program": "our DFT code", "energy_above_hull_meV_per_atom": 36, "magnetic_order": "ferromagnetic"}, "run_times": {"this_property": ["Our DFT code, r²SCAN single point with Bader charges (16 atoms, 1,176 k-points, spin-polarised): 78 s on 16 vCPUs (AMD EPYC)."]}}